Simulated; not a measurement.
{"formula": "Mo2RhB2", "space_group": "Immm", "property": "relaxed structure and formation energy", "method": {"name": "r²SCAN", "program": "dft", "known_error": "On alloys and other crystals with few anions or none in our tests, it missed measured formation enthalpies by 0.05 eV per atom and volumes by 1.5% on average. Its competing phases and elements may have used any of our builds. Put on one zero, their energies agreed within 0.13 meV per atom in nine of ten, but about one magnetic run in fifty ended in another state."}, "notes": ["A learned potential took the relaxation's first steps, and DFT finished it. No distortion of lower symmetry was looked for, except any that an order of spins or orbitals brings, so the crystal may be unstable against one.", "The hull is built from a list of measured and predicted phases of these elements, in the same method. Most of those were relaxed by a learned potential and then loosely by DFT, which in a few left the potential's cell as it was.", "In our tests the cohesive energies of 22 transition metals missed by 0.4 eV per atom on average, and a compound carries its elements' errors in proportion.", "The states at the Fermi level are averaged over about 0.1 eV.", "The formation energy is relative to bcc Mo, fcc Rh and α-rhombohedral B.", "Our list of phases has no other structure of this formula, so none was compared."], "structure": {"cell": {"a": 3.207, "b": 4.738, "c": 7.311}, "sites": [["Mo", "4i", 0, 0, 0.3054], ["Rh", "2b", 0, 0.5, 0.5], ["B", "4g", 0, 0.3115, 0]], "relaxed_in": "r²SCAN", "before_relaxation": {"source": "a calculated one from the Alexandria database", "space_group": "Immm", "cell": {"a": 3.22, "b": 4.768, "c": 7.381}, "sites": [["Mo", "4i", 0, 0, 0.3054], ["Rh", "2b", 0, 0.5, 0.5], ["B", "4g", 0, 0.3127, 0]]}}, "values": {"formation_energy_eV_per_atom": -0.432, "energy_above_hull_meV_per_atom": 32, "cohesive_energy_eV_per_atom": 6.25, "band_gap_eV": 0.0, "states_at_fermi_level_per_eV_per_atom": 0.4, "unenhanced_sommerfeld_coefficient_mJ_per_K2_per_mol_of_atoms": 0.93, "density_g_per_cm3": 9.46, "volume_Å3_per_atom": 11.11, "magnetic_order": "none", "dimensions_of_bonding": 3, "is_polar": false, "nearest_neighbours_Å": {"B–B": 1.79, "Rh–B": 2.18, "Mo–B": 2.32}, "neighbours": {"Mo": "6 B (4 at 2.32 and 2 at 2.68 Å), 4 Rh (2 at 2.75 and 2 at 2.76 Å) and 7 Mo (1 at 2.85, 4 at 2.97 and 2 at 3.21 Å)", "Rh": "4 B at 2.18 Å and 8 Mo (4 at 2.75 and 4 at 2.76 Å)", "B": "1 B at 1.79 Å, 2 Rh at 2.18 Å and 6 Mo (4 at 2.32 and 2 at 2.68 Å)"}, "shortest_distances_of_other_pairs_Å": {"Rh–Rh": 3.21}, "lowest_mixture_of_other_formulas": [{"formula": "MoB", "space_group": "I4_1/amd", "share_of_atoms": 0.706, "formation_energy_eV_per_atom": -0.525, "structure_is_from": "the Materials Project"}, {"formula": "MoRh3", "space_group": "P6_3/mmc", "share_of_atoms": 0.188, "formation_energy_eV_per_atom": -0.262, "structure_is_from": "the Materials Project"}, {"formula": "Rh5B4", "space_group": "P6_3/mmc", "share_of_atoms": 0.106, "formation_energy_eV_per_atom": -0.413, "structure_is_from": "the Materials Project"}], "energy_above_that_mixture_meV_per_atom": 32}, "notes_on_the_results": {"notes": ["The relaxed crystal is itself among the listed phases, one built by analogy with a form of Mo₂CoB₂.", "No lower state came from starting with parallel spins."]}, "run_times": {"relaxation_and_ground_state": ["The learned potential PET-MAD, first guess at the structure, which DFT may not use (5 atoms): 15 s on 4 vCPUs (AMD EPYC).", "r²SCAN single point, 5 runs (5 atoms): from 5 s (576 k-points, light settings) to 10 s (1,600 k-points) on 4 vCPUs (AMD EPYC), summing to 36 s.", "r²SCAN relaxation (5 atoms, 675 k-points, 6 steps): 13 s on 4 vCPUs (AMD EPYC).", "r²SCAN relaxation (5 atoms, 1,600 k-points, 5 steps): 7 s on 16 vCPUs (AMD EPYC).", "r²SCAN single point with band energies (5 atoms, 864 k-points, bands at 555 k-points): 13 s on 4 vCPUs (AMD EPYC).", "Together these used 7.0 vCPU-minutes."]}}